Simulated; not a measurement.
{"material": "amorphous Zn₆₅Sn₃₅ oxide", "family": "amorphous oxide semiconductors", "design": {"base": "Zn", "second": "Sn", "second_percent": 35, "third": null, "third_percent": 0, "fourth": null, "fourth_percent": 0}, "nominal_atomic_percent": {"O": 57.45, "Sn": 14.89, "Zn": 27.66}, "method": "One cell of this glass, which learned potentials quenched from the melt and DFT then relaxed. One cell's values scatter about the glass's. Springs kept the hot anions from pairing. So fast a quench leaves more disorder than a real glass has, and the composition may really crystallise or unmix. VASP then calculated the cells in r²SCAN+rVV10 at one k-point, without spin. A cell counts as relaxed if no force is over 0.15 eV/Å. A learned potential proposes how the ions follow a strain or a field, and directions in which it slides are pinned. That can leave one cell's modulus a fifth too high. The moduli are Voigt's averages, an upper bound. Neighbours are counted within 1.32 times the cation's usual distance to its three nearest anions, and their means are over the cations. The mean bond length averages each kind of bond's median. The formation energy is from the elements' crystals and molecules, whose runs had their own cutoff and k-meshes, with no correction. The electrons' responses are plain r²SCAN's. ε∞ is from our DFT code, by perturbation theory on a 3×3×3 mesh, with the cells as VASP had relaxed them. The ions' part of κ is VASP's, with Born charges from a finite field at one k-point. The spectrum is VASP's, of independent electrons on a 3×3×3 mesh, with the empty bands raised by HSE06's shift. Tauc's line is fitted where α is 30,000 to 200,000 per cm, and no gap is given where it ends well below the cells' lowest transitions. The index is at 633 nm, from our DFT code's ε∞, with that spectrum's dispersion.", "check_against_measurements": {"summary": "Against measurements on dense films and bulk glasses of oxides and oxynitrides, this method's mean error, and its root-mean-square error in a change, were: density 1% low and 5% (45 cases); Young's modulus 18% low and 21% (29 cases); index 1% high and 3% (34 cases); dielectric constant κ 3% low and 37% (76 cases); Tauc gap 13% low and 23% (31 cases, and 1 with no value). Over amorphous materials of all sorts, they were 1% high and 2% for 50 bond lengths, and 1% high and 13% for 53 coordination numbers. No formation energy or thermal conductivity was compared. Those cases had ε∞ from VASP's finite field at one k-point, so the index and κ with our DFT code's ε∞ haven't been compared with measurements.", "properties": {"density": {"bar": "met", "least_change_taken_as_resolved": "12%"}, "Young's modulus": {"bar": "missed, with an error in a change of 21% (23% among films), against a bar of 11% and 64% for predicting no change", "least_change_taken_as_resolved": "26%"}, "refractive index": {"bar": "missed, with an error in a change of 4.1% among films, against a bar of 3.5% and 19% for predicting no change", "least_change_taken_as_resolved": "7%"}, "dielectric constant κ": {"bar": "missed, with an error in a change of 37% (45% among films), against a bar of 15% and 90% for predicting no change", "least_change_taken_as_resolved": "57%"}, "mean bond length": {"bar": "missed, with an error in a change of 2.7% among films, against a bar of 2% and 22% for predicting no change", "least_change_taken_as_resolved": "4%"}, "mean coordination number": {"bar": "missed, with an error in a change of 13% (15% among films), against a bar of 10% and 69% for predicting no change", "least_change_taken_as_resolved": "17%"}}}, "atoms_in_the_cell": {"O": 58, "Sn": 15, "Zn": 28}, "density_g_per_cm3": 5.724, "youngs_modulus_gpa": 89.528, "mean_coordination": 4.674, "mean_bond_length_angstrom": 2.01, "formation_energy_ev_per_atom": -1.617, "static_dielectric_constant": 12.937, "refractive_index": 2.086, "bulk_modulus_gpa": 98.095, "shear_modulus_gpa": 33.21, "electronic_dielectric_constant": 4.095, "hse06_gap_between_levels_at_gamma_ev": 2.415, "failures": [], "structure_from_the_learned_potential": {"cubic_cell_side_angstrom": 10.985, "positions_angstrom": {"O": [[2.734, 9.065, 3.277], [9.306, 8.411, 2.22], [5.632, 1.101, 8.575], [0.609, 7.043, 1.309], [5.222, 6.319, 3.716], [5.887, 8.267, 1.818], [2.044, 4.069, 2.32], [2.672, 0.111, 5.885], [7.224, 3.2, 3.643], [0.389, 2.324, 8.542], [10.765, 6.8, 6.84], [5.427, 4.428, 8.231], [2.445, 1.361, 0.724], [10.72, 2.337, 0.231], [8.054, 2.326, 0.982], [9.587, 5.222, 0.854], [4.314, 4.346, 5.318], [2.105, 6.319, 4.318], [1.939, 8.462, 6.599], [5.087, 2.952, 0.141], [7.152, 10.533, 6.784], [7.124, 4.324, 5.897], [6.166, 7.016, 6.731], [0.17, 10.496, 7.291], [5.751, 6.728, 10.578], [1.098, 9.926, 0.586], [6.877, 4.93, 1.259], [2.552, 10.731, 8.652], [9.197, 8.792, 7.323], [4.694, 9.595, 7.166], [5.392, 1.266, 5.329], [9.316, 5.922, 4.098], [7.723, 10.433, 3.181], [0.645, 0.081, 3.434], [3.556, 6.401, 1.829], [1.59, 7.882, 9.172], [9.995, 8.201, 9.858], [8.818, 0.532, 8.69], [9.589, 4.081, 6.589], [6.541, 8.625, 8.953], [0.112, 5.229, 9.304], [10.857, 8.827, 4.659], [3.967, 9.287, 10.311], [4.525, 3.537, 2.66], [7.113, 10.278, 10.889], [3.307, 2.143, 7.55], [0.94, 2.253, 5.892], [7.961, 6.018, 8.833], [2.017, 4.923, 7.295], [2.429, 4.44, 10.592], [10.048, 3.112, 3.476], [3.861, 6.873, 8.395], [5.35, 9.353, 4.428], [9.704, 10.949, 1.504], [7.93, 3.31, 9.397], [5.912, 1.075, 2.134], [9.485, 0.462, 5.051], [7.909, 8.275, 4.868]], "Sn": [[8.769, 4.102, 4.657], [6.342, 3.107, 1.816], [9.752, 10.082, 3.487], [0.16, 8.512, 7.929], [6.367, 8.876, 6.055], [5.803, 6.382, 8.619], [3.445, 5.116, 3.569], [3.254, 8.796, 8.361], [1.716, 9.691, 4.85], [1.541, 1.073, 7.402], [7.708, 0.421, 1.42], [3.283, 3.109, 1.008], [9.151, 10.791, 6.874], [5.778, 8.733, 10.863], [4.516, 0.636, 6.974]], "Zn": [[8.332, 8.02, 8.935], [10.619, 6.473, 10.665], [2.668, 10.763, 10.628], [4.368, 8.047, 3.305], [1.733, 8.536, 1.776], [0.492, 3.732, 7.006], [0.048, 1.727, 4.361], [5.73, 3.062, 4.891], [5.84, 2.825, 9.378], [3.722, 4.002, 7.149], [1.661, 6.426, 6.093], [1.902, 5.66, 1.145], [7.373, 8.407, 3.019], [9.572, 7.408, 5.368], [2.148, 5.859, 9.023], [0.611, 0.792, 1.287], [5.469, 6.172, 1.519], [6.991, 10.798, 8.898], [5.821, 0.144, 3.831], [5.868, 5.717, 5.365], [9.911, 6.497, 2.37], [8.006, 4.879, 10.67], [10.225, 9.227, 0.524], [9.511, 2.047, 9.634], [9.763, 3.364, 1.573], [7.656, 3.99, 7.664], [0.802, 3.485, 10.065], [9.752, 5.554, 7.946]]}}, "structure_relaxed_by_dft": {"cubic_cell_side_angstrom": 10.961, "positions_angstrom": {"O": [[2.739, 9.047, 3.266], [9.288, 8.389, 2.22], [5.614, 1.095, 8.555], [0.593, 7.024, 1.304], [5.211, 6.309, 3.69], [5.872, 8.256, 1.811], [2.036, 4.051, 2.327], [2.666, 0.111, 5.872], [7.215, 3.165, 3.628], [0.381, 2.318, 8.524], [10.739, 6.782, 6.836], [5.415, 4.407, 8.204], [2.469, 1.341, 0.752], [10.723, 2.323, 0.241], [8.048, 2.322, 0.963], [9.559, 5.211, 0.853], [4.284, 4.35, 5.299], [2.083, 6.317, 4.309], [1.94, 8.443, 6.585], [5.078, 2.955, 0.138], [7.133, 10.525, 6.762], [7.095, 4.301, 5.873], [6.151, 6.999, 6.716], [0.166, 10.478, 7.284], [5.743, 6.711, 10.553], [1.117, 9.889, 0.595], [6.862, 4.93, 1.26], [2.536, 10.704, 8.637], [9.169, 8.781, 7.301], [4.682, 9.571, 7.154], [5.369, 1.273, 5.311], [9.272, 5.905, 4.089], [7.71, 10.42, 3.185], [0.654, 0.075, 3.431], [3.516, 6.417, 1.814], [1.58, 7.864, 9.156], [9.966, 8.194, 9.835], [8.799, 0.531, 8.682], [9.563, 4.058, 6.571], [6.517, 8.616, 8.921], [0.112, 5.206, 9.293], [10.828, 8.813, 4.668], [3.956, 9.262, 10.293], [4.523, 3.548, 2.652], [7.1, 10.248, 10.869], [3.298, 2.138, 7.544], [0.944, 2.251, 5.879], [7.943, 6.002, 8.819], [2.013, 4.918, 7.286], [2.439, 4.428, 10.57], [10.036, 3.11, 3.463], [3.853, 6.853, 8.383], [5.327, 9.348, 4.43], [9.691, 10.926, 1.505], [7.914, 3.296, 9.371], [5.897, 1.072, 2.108], [9.465, 0.48, 5.04], [7.895, 8.267, 4.859]], "Sn": [[8.746, 4.082, 4.642], [6.336, 3.102, 1.802], [9.731, 10.062, 3.485], [0.153, 8.498, 7.912], [6.354, 8.86, 6.045], [5.791, 6.354, 8.597], [3.428, 5.125, 3.554], [3.243, 8.775, 8.341], [1.718, 9.665, 4.832], [1.535, 1.072, 7.389], [7.7, 0.419, 1.415], [3.281, 3.097, 1.014], [9.128, 10.78, 6.862], [5.766, 8.712, 10.834], [4.502, 0.631, 6.952]], "Zn": [[8.306, 8.007, 8.913], [10.575, 6.464, 10.636], [2.666, 10.742, 10.606], [4.375, 8.05, 3.295], [1.779, 8.475, 1.749], [0.496, 3.734, 6.987], [0.061, 1.728, 4.341], [5.696, 3.062, 4.861], [5.826, 2.811, 9.358], [3.711, 3.991, 7.131], [1.66, 6.42, 6.091], [1.864, 5.63, 1.136], [7.363, 8.375, 3.006], [9.547, 7.383, 5.365], [2.146, 5.849, 9.018], [0.626, 0.779, 1.295], [5.438, 6.159, 1.508], [6.972, 10.772, 8.884], [5.818, 0.153, 3.816], [5.848, 5.708, 5.35], [9.889, 6.477, 2.371], [7.982, 4.874, 10.639], [10.223, 9.201, 0.528], [9.501, 2.04, 9.629], [9.753, 3.358, 1.562], [7.633, 3.952, 7.632], [0.809, 3.475, 10.04], [9.724, 5.528, 7.936]]}}, "run_times": ["r²SCAN response to a field in our DFT code, 4 runs (101 atoms): 29 to 30 s each on one H100."]}